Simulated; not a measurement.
{"formula": "Na3OCl", "space_group": "Pm-3m", "property": "point defect", "of": {"defect": "Se on Cl's site"}, "method": {"name": "r²SCAN supercell at one k-point, searched from several starting structures in PBEsol, corrected for its size, and set against HSE06's band edges", "program": "VASP 6.6.1, with our DFT code for the band edges and the permittivity, and pydefect 0.10.1 for the correction", "known_error": "Twenty-four acceptors' levels were 0.26 eV from measured ones on average, and mostly too deep, and localised holes were up to 0.8 eV too deep; formation energies were 0.5 eV off for Schottky and Frenkel pairs, nearly all in halides, and a like calculation of neutral oxygen vacancies was 0.8 eV off."}, "notes": ["Charges from +1 to −1 were calculated, in a supercell of 50 atoms whose images lie 10.0 Å apart. There, at one mean-value k-point, away from Γ, VASP relaxed nine defect structures with PBEsol, and then, with r²SCAN, the best at each charge that the defect held. A relaxation stops, often at its first step in the second functional, once it is predicted to gain under 4 meV more in the first or 8 meV in the second, and that gain is counted. One that runs out of steps may have up to 50 meV left. The size correction (after Kumagai and Oba) uses a static permittivity of 14.5.", "The remaining notes are on the crystal's structure and ground state.", "The gap in r²SCAN is typically 20 to 30% too narrow, by our tests."], "caution": "Some of these results are doubtful; see the notes after them.", "structure": {"cell": {"a": 4.466}, "sites": [["Na", "3c", 0, 0.5, 0.5], ["O", "1b", 0.5, 0.5, 0.5], ["Cl", "1a", 0, 0, 0]], "relaxed_in": "r²SCAN", "starting_structure": "a measured one from the Crystallography Open Database"}, "values": {"host_band_gap_eV": 3.58, "stable_charges": [0, -1], "further_charges_may_be_stable": true, "transition_levels": [{"charges": "0/-1", "above_valence_band_eV": 1.39, "below_conduction_band_eV": 2.2, "kind": "hole localised at the defect"}], "formation_energy_with_fermi_level_at_valence_band_top_eV": {"0": 0.54, "-1": 1.93}, "formation_energy_with_fermi_level_in_mid_gap_eV": 0.14, "growth_for_these_energies": {"favours_the_defect": "most", "chemical_potentials_from_elements_at_0_K_eV": {"Se": -1.61, "Cl": -3.1}, "in_equilibrium_with": ["the phases into which the crystal would decompose, in its place", "solid NaCl from the Materials Project", "solid Na₂O from the Materials Project", "solid Na₂Se from the Materials Project", "solid Na₂SeO₃ from the Materials Project"]}, "unpaired_electrons": {"0": 1, "-1": 0}, "capture_of_a_carrier": {"charge_before": 0, "captures": "electron", "zero_phonon_line_eV": 2.2, "relaxation_energy_eV": 1.01, "mean_phonon_energy_meV": 29, "huang_rhys_factor": 34.5, "classical_barrier_to_nonradiative_capture_eV": 0.35, "emission_peak_if_radiative_eV": 1.19, "emission_width_at_300_K_eV": 0.56}}, "ground_state": {"method": "r²SCAN", "program": "our DFT code", "energy_above_hull_meV_per_atom": 7, "magnetic_order": "none"}, "notes_on_the_results": {"notes": ["Aligned by the mean electrostatic potential, HSE06's valence-band top lies 0.78 eV below r²SCAN's, and its conduction-band bottom 0.09 eV above r²SCAN's, whose gap is 2.71 eV with the supercell's settings. Unless it is said below, a deep level stays put while those edges move, so its depth changes by that edge's shift.", "At the level (0/−1) the hole is localised on a single O (one with 6 Na neighbours). Its energy is taken from the orbital that it empties, in the distorted cell with that orbital filled, since r²SCAN would spread it out, and moves with the valence-band top from r²SCAN to HSE06. It isn't known whether the defect can turn positive, since no starting structure put a second hole into the first one's distortion.", "At a charge of −1, it has 12 Na at 3.06 Å, where Cl had 12 Na at 3.16 Å. At a charge of 0 the defect has the localised hole. 78% of its orbital is on one O, with 12% on one Se nearby. The O's 6 bonds to Na, of 2.22 to 2.25 Å, lengthen by between 0.03 and 0.09 Å. Farther out, one Cl at 3.82 Å moves most, by 0.38 Å inwards.", "These energies put the crystal 7 meV per atom above its competing phases of other formulas, which is within the functional's error, so it is taken as level with them, which narrows the chemical potentials' range or fixes them.", "At a charge of 0 the defect can capture an electron from the conduction-band bottom, which frees 2.20 eV. The atoms then move, by 3.8 amu^½ Å in mass-weighted distance, and give 1.01 eV to phonons, so the emission peaks at 1.19 eV. Of that relaxation, 0.56 eV is the correction for the cell's size, mostly for the ions' polarisation beyond it. The motion and its forces are only those within the cell. By the forces that set off that motion, the phonons' mean energy is 29 meV, and so the Huang–Rhys factor is 35. That makes the band 0.40 eV wide at half its height in the cold, and 0.56 eV at 300 K. The two states' parabolas cross 0.35 eV up, which is the classical barrier to capture without light. Any error in HSE06's gap passes into these energies. Stiff modes rule the phonons' mean energy, so the Huang–Rhys factor is a lower bound. In our tests in GaN, this method's emission peaks were 0.15 to 0.9 eV too low.", "At a charge of +1 at least one starting structure didn't settle, or rearranged the whole cell, and is left out.", "By this method a hole also traps itself in the perfect crystal, by 0.96 eV, so no more than the rest of its depth binds it to the defect.", "Cl₂ and O₂ are taken as no richer than at 1000 K and 1 bar, and all else is at 0 K. With the Fermi level less than 1.65 eV below the conduction-band bottom its energy is below zero, so it would form until it had pushed the Fermi level back.", "Only the nearest neighbours are listed, so longer bonds may be left out. HSE06 often makes so wide a gap too narrow, by a few tenths of an eV or, in the widest, by over 2 eV, so levels may lie further from one edge or both than is given, and one just inside the true gap may be missed. The edges' error also passes into the formation energies of charged states, and of those with a shallow or localised carrier.", "Another form of this crystal is 3 meV per atom lower, so this one may be unstable to a distortion that this supercell can't hold."]}, "run_times": {"this_property": ["Our DFT code, r²SCAN single point, 2 runs (5 atoms): 3 s (500 k-points) and 4 s (5×5×5 k-mesh) on 4 vCPUs (Intel Xeon).", "Our DFT code, HSE06 single point with band energies (5 atoms, 5×5×5 k-mesh, bands at 2 k-points): 6 s on 16 vCPUs (AMD EPYC).", "Our DFT code, r²SCAN single point with band energies (5 atoms, 256 k-points, bands at 4 k-points): 5 s on 4 vCPUs (Intel Xeon).", "Our DFT code, r²SCAN DFPT Γ-point phonons, permittivity and Born charges with their ground state (5 atoms, 256 k-points, further k-points of its own for the field's response): 31 s on 4 vCPUs (AMD EPYC).", "pydefect, finite-size charge corrections, 15 runs: 2 to 4 s each on 4 vCPUs, summing to 41 s.", "Its runs, timed or not, include those on the perfect crystal, and any on an element, but not those behind its hull of competing phases."]}}